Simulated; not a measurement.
{"subject": "Diffusion of Pb along the Σ3 (111)[1-10] symmetric tilt boundary of Mo (bcc)", "series": ["Solutes and the host's own atoms diffusing along the Σ3 (111)[1-10] symmetric tilt boundary of Mo (bcc), in which the moving element changes", "Diffusion of Pb along grain boundaries of Mo (bcc), in which the boundary changes", "Diffusion of Pb along the Σ3 (111)[1-10] symmetric tilt boundary of metals, in which the host changes"], "method": "Plane-wave PAW r²SCAN, at a cutoff of 450 eV, with no spin–orbit coupling, zero-point energy, tunnelling or entropy. The periodic cell has 120 sites and one defect, 8.9 Å from its images. Its size is fixed, as are the atoms at its second boundary, 13.9 Å away. The perfect crystal's cell has 128 sites, and meshes that are about as dense. A learned potential proposed the defect's forms and the hops between them, some of several atoms at once, within about 4.5 Å of the boundary. An optimiser of ours then relaxed on r²SCAN's forces the forms that might be lowest, and the forms and saddles of the lowest routes, aiming at 0.03 eV/Å, on 6 k-points and with a Gaussian smearing of 0.25 eV. Those runs had no spin. It passed by those of the host's hops that the potential, corrected by the case's DFT results, put about 0.3 eV or more under their route's top. For some lesser hop it found only a path that stays under the route's top, and no saddle. Hops in which atoms pass from site to site in a ring round the cell were left out. Each relaxed hop was traced from end to end, in steps that move no atom by more than about 1 Å, so a short one may have no points but its ends and its top. No frequencies were calculated. Each energy is a single point on 30 k-points, with a search for lower electronic states, extrapolated from a smearing of 0.15 eV. There the program solves a few k-points and interpolates to the rest, and the search's trials take a coarser mesh. The other methods are such single points on r²SCAN's deciding structures, on 30 k-points, scaled to their own volume of Mo: PBEsol (300 eV, lengths × 0.9932) and RPBE (300 eV, lengths × 1.008). Lengths, charges and moments are r²SCAN's. A route is a chain of hops that carries Pb on without end, at least partly along the named direction, and its migration barrier is its highest point over that defect's lowest form. A guest and its vacancy or extra atom travel together, within about half the cell's width, so routes on which they part are left out. Each activation energy counts from the lowest state in its own cell, so where the boundary binds the mover it can have a higher one than the crystal and still carry more. An activation energy adds the cost of forming that defect from the lowest state of Pb in the same cell, with the host's atoms taken from or given to the perfect crystal.", "known_errors": "In random cases without a gap, a second search, twice as hard and on another potential, changed the easiest direction's value by 0.03 eV on average (2% of the mean value), and by over 0.1 eV in 4 of 32, and the other direction's by 0.02 eV on average (1% of the mean value), and by over 0.1 eV in 3 of 32. In tests, mostly of metals' grain boundaries, a new search in a cell of about twice the area changed the easiest direction's value by 0.15 eV on average (8% of the mean value), and by over 0.1 eV in 7 of 12, and the other direction's by 0.13 eV on average (6% of the mean value), and by over 0.1 eV in 3 of 11. One ordered boundary or interface at 0 K isn't a real one, which is more disordered and has many routes.", "lab_check": "This sort missed its lab check, of activation energies in metals. Differences between guests in one metal were off by 0.41 eV, or 148% of their measured size. Differences between metals' self-diffusion were off by 0.50 eV, or 54% of their measured size. Most guests' measurements are of the triple product, which includes segregation, and were compared with the route's top over the guest in the perfect crystal. The median of three of our higher-energy boundaries stood for a polycrystal. Each was taken in its easiest direction, though a real polycrystal needs the harder ones too.", "clean_boundary": {"method": "r²SCAN", "crystal": "bcc", "sigma": 3, "disorientation_deg": 60.0, "energy_J_m2": 2.026, "excess_volume_A": 0.26, "work_of_separation_J_m2": 4.41, "roomiest_hole_radius_A": 2.1, "roomiest_hole_radius_in_the_bulk_A": 1.76, "repeat_in_coincidence_cells": 1, "found_by": "A search of 2,861 trials on interatomic potentials, ranked by the learned PET-MAD, varied the grains' slide, the boundary's number of atoms and its repeat, at the crystal's composition. r²SCAN relaxed the lowest candidates, and this is the lowest of those that ended soundly, or the simplest that ties with it. Another form lies within 3% of its energy."}, "doubts": ["Some of these results are doubtful; see the notes after them."], "in_the_perfect_crystal": [{"defect": "Pb on a site", "searched": {"PET-MAD": {"starts": 5, "forms": 1}, "r²SCAN": {"forms": 1}}, "forms": [{"form": "A", "Pb": {"neighbours_A": {"Mo": [2.82, 2.82, 2.82, 2.82, 2.82, 2.82, 2.82, 2.83, 3.15, 3.15, 3.15, 3.15, 3.15, 3.15]}, "next_atom_beyond_those_A": 4.47, "Voronoi_volume_A3": 16.9, "from_the_nearest_Mo_site_A": 0.0, "Bader_charge_e": -0.39}, "over_the_lowest_form_eV": {"r²SCAN": 0.0}}], "lowest_form_over_the_lowest_state_of_Pb_here_eV": {"r²SCAN": 0.0, "PBEsol": 0.0, "RPBE": 0.0}}, {"defect": "Pb in place of Mo, with one Mo vacancy", "searched": {"PET-MAD": {"starts": 25, "forms": 6, "paths": 14}, "r²SCAN": {"forms": 2, "paths": 2}}, "forms": [{"form": "A", "Pb": {"neighbours_A": {"Mo": [2.76, 2.76, 2.76, 2.92, 2.92, 2.93, 2.97, 2.97, 2.97, 3.12, 3.37, 3.37, 3.37]}, "next_atom_beyond_those_A": 4.13, "Voronoi_volume_A3": 19.2, "from_the_nearest_Mo_site_A": 0.39, "Bader_charge_e": -0.32}, "emptiest_Mo_site_before_it_was_emptied": {"neighbours_A": {"Mo": [2.73, 2.73, 2.73, 2.73, 2.73, 2.73, 2.73, 2.73, 3.15, 3.15, 3.15, 3.15, 3.15, 3.15]}, "next_atom_beyond_those_A": 4.46, "Voronoi_volume_A3": 15.6}, "nearest_atom_to_that_site_now_A": 2.34, "Pb_to_that_A": 2.34, "over_the_lowest_form_eV": {"r²SCAN": 0.0}}, {"form": "B", "Pb": {"neighbours_A": {"Mo": [2.82, 2.82, 2.82, 2.82, 2.82, 2.83, 2.84, 2.84, 3.13, 3.13, 3.14, 3.14, 3.17, 3.17]}, "next_atom_beyond_those_A": 4.46, "Voronoi_volume_A3": 16.9, "from_the_nearest_Mo_site_A": 0.03, "Bader_charge_e": -0.38}, "emptiest_Mo_site_before_it_was_emptied": {"neighbours_A": {"Mo": [2.73, 2.73, 2.73, 2.73, 2.73, 2.73, 2.73, 2.73, 3.15, 3.15, 3.15, 3.15, 3.15, 3.15]}, "next_atom_beyond_those_A": 4.46, "Voronoi_volume_A3": 15.6}, "nearest_atom_to_that_site_now_A": 2.67, "Pb_to_that_A": 4.43, "over_the_lowest_form_eV": {"r²SCAN": 0.93}}], "lowest_form_over_the_lowest_state_of_Pb_here_eV": {"r²SCAN": 2.08, "PBEsol": 2.03, "RPBE": 1.82}, "main_hops": [{"hop": 1, "between_forms": ["A", "A"], "atoms_that_move_A": [["Pb", 1.96]], "Pb_at_the_top": {"neighbours_A": {"Mo": [2.74, 2.74, 2.74, 2.74, 2.75, 2.75]}, "next_atom_beyond_those_A": 3.42, "Voronoi_volume_A3": 20.6, "Bader_charge_e": -0.2}, "top_over_its_two_ends_eV": {"r²SCAN": [0.34, 0.34]}, "top_over_the_lowest_form_eV": {"r²SCAN": 0.34}}, {"hop": 2, "between_forms": ["A", "B"], "atoms_that_move_A": [["Mo", 2.67]], "Mo_at_the_top": {"neighbours_A": {"Mo": [2.61, 2.68, 2.69, 2.7, 2.71, 2.82, 3.15, 3.15], "Pb": [3.05]}, "next_atom_beyond_those_A": 3.6, "Voronoi_volume_A3": 19.2, "Bader_charge_e": 0.11}, "top_over_its_two_ends_eV": {"r²SCAN": [1.87, 0.95]}, "top_over_the_lowest_form_eV": {"r²SCAN": 1.87}}], "lowest_route_in_any_direction": {"hops_in_a_repeat": 7, "repeat_A": 2.74, "highest_hop": 2, "migration_barrier_eV": {"r²SCAN": 1.87, "PBEsol": 1.77, "RPBE": 1.71}}}, {"defect": "Pb as an interstitial, or on a site beside an interstitial Mo atom", "not_calculated": "The learned potential put this defect's forms, and any routes that it found, over 1 eV above another's."}], "at_the_boundary": [{"defect": "Pb on a site", "searched": {"PET-MAD": {"starts": 25, "forms": 9}, "r²SCAN": {"forms": 1}}, "forms": [{"form": "A", "Pb": {"height_A": 0.01, "neighbours_A": {"Mo": [2.87, 2.88, 2.91, 2.91, 2.91, 2.93, 2.97, 2.98, 3.16, 3.17, 3.24, 3.26, 3.33, 3.34]}, "next_atom_beyond_those_A": 4.45, "Voronoi_volume_A3": 19.4, "from_the_nearest_Mo_site_A": 0.0, "Bader_charge_e": -0.33}, "over_the_lowest_form_eV": {"r²SCAN": 0.0}}], "lowest_form_over_the_lowest_state_of_Pb_here_eV": {"r²SCAN": 0.0, "PBEsol": 0.0, "RPBE": 0.0}}, {"defect": "Pb in place of Mo, with one Mo vacancy", "searched": {"PET-MAD": {"starts": 261, "forms": 263, "paths": 337}, "r²SCAN": {"forms": 16, "paths": 6, "further_tops_looked_at": 3}}, "forms": [{"form": "A", "Pb": {"height_A": 1.41, "neighbours_A": {"Mo": [2.83, 2.85, 2.85, 2.88, 2.9, 2.9, 3.14, 3.14, 3.22, 3.25, 3.36, 3.45]}, "next_atom_beyond_those_A": 3.67, "Voronoi_volume_A3": 20.2, "from_the_nearest_Mo_site_A": 0.61, "Bader_charge_e": -0.24}, "emptiest_Mo_site_before_it_was_emptied": {"height_A": 1.22, "neighbours_A": {"Mo": [2.44, 2.57, 2.66, 2.67, 2.67, 2.74, 2.83, 2.96, 3.05, 3.05, 3.05]}, "next_atom_beyond_those_A": 3.89, "Voronoi_volume_A3": 15.4}, "nearest_atom_to_that_site_now_A": 2.22, "Pb_to_that_A": 2.29, "host_atoms_well_off_their_sites": 3, "over_the_lowest_form_eV": {"r²SCAN": 0.0}}, {"form": "B", "Pb": {"height_A": 1.32, "neighbours_A": {"Mo": [2.8, 2.82, 2.83, 2.85, 2.86, 2.87, 3.01, 3.04, 3.29, 3.38, 3.45]}, "next_atom_beyond_those_A": 3.59, "Voronoi_volume_A3": 20.0, "from_the_nearest_Mo_site_A": 0.98, "Bader_charge_e": -0.3}, "emptiest_Mo_site_before_it_was_emptied": {"height_A": 1.22, "neighbours_A": {"Mo": [2.44, 2.57, 2.66, 2.67, 2.67, 2.74, 2.83, 2.96, 3.05, 3.05, 3.05]}, "next_atom_beyond_those_A": 3.89, "Voronoi_volume_A3": 15.4}, "nearest_atom_to_that_site_now_A": 1.79, "Pb_to_that_A": 1.79, "host_atoms_well_off_their_sites": 2, "over_the_lowest_form_eV": {"r²SCAN": 0.25}}, {"form": "C", "Pb": {"height_A": 1.42, "neighbours_A": {"Mo": [2.82, 2.85, 2.85, 2.85, 2.87, 2.91, 3.05, 3.13, 3.27, 3.34, 3.35, 3.38]}, "next_atom_beyond_those_A": 3.68, "Voronoi_volume_A3": 20.0, "from_the_nearest_Mo_site_A": 0.65, "Bader_charge_e": -0.26}, "emptiest_Mo_site_before_it_was_emptied": {"height_A": 1.22, "neighbours_A": {"Mo": [2.44, 2.57, 2.66, 2.67, 2.67, 2.74, 2.83, 2.96, 3.05, 3.05, 3.05]}, "next_atom_beyond_those_A": 3.89, "Voronoi_volume_A3": 15.4}, "nearest_atom_to_that_site_now_A": 2.06, "Pb_to_that_A": 2.17, "over_the_lowest_form_eV": {"r²SCAN": 0.26}}, {"form": "D", "Pb": {"height_A": 1.4, "neighbours_A": {"Mo": [2.61, 2.64, 2.83, 2.88, 2.92, 2.97, 3.0, 3.04, 3.04, 3.05, 3.12]}, "next_atom_beyond_those_A": 4.07, "Voronoi_volume_A3": 18.1, "from_the_nearest_Mo_site_A": 0.22, "Bader_charge_e": -0.56}, "emptiest_Mo_site_before_it_was_emptied": {"height_A": 1.22, "neighbours_A": {"Mo": [2.44, 2.57, 2.66, 2.67, 2.67, 2.74, 2.83, 2.96, 3.05, 3.05, 3.05]}, "next_atom_beyond_those_A": 3.89, "Voronoi_volume_A3": 15.4}, "nearest_atom_to_that_site_now_A": 1.63, "Pb_to_that_A": 4.38, "host_atoms_well_off_their_sites": 3, "over_the_lowest_form_eV": {"r²SCAN": 0.9}}, {"form": "E", "Pb": {"height_A": 1.4, "neighbours_A": {"Mo": [2.62, 2.63, 2.84, 2.84, 2.92, 2.98, 3.03, 3.04, 3.05, 3.05, 3.13]}, "next_atom_beyond_those_A": 4.02, "Voronoi_volume_A3": 18.1, "from_the_nearest_Mo_site_A": 0.31, "Bader_charge_e": -0.56}, "emptiest_Mo_site_before_it_was_emptied": {"height_A": 1.22, "neighbours_A": {"Mo": [2.44, 2.57, 2.66, 2.67, 2.67, 2.74, 2.83, 2.96, 3.05, 3.05, 3.05]}, "next_atom_beyond_those_A": 3.89, "Voronoi_volume_A3": 15.4}, "nearest_atom_to_that_site_now_A": 1.61, "Pb_to_that_A": 4.32, "host_atoms_well_off_their_sites": 3, "over_the_lowest_form_eV": {"r²SCAN": 0.93}}, {"form": "F", "Pb": {"height_A": 1.34, "neighbours_A": {"Mo": [2.61, 2.64, 2.83, 2.89, 2.91, 2.97, 3.0, 3.04, 3.04, 3.06, 3.1]}, "next_atom_beyond_those_A": 4.07, "Voronoi_volume_A3": 18.1, "from_the_nearest_Mo_site_A": 0.33, "Bader_charge_e": -0.57}, "emptiest_Mo_site_before_it_was_emptied": {"height_A": 1.22, "neighbours_A": {"Mo": [2.44, 2.57, 2.66, 2.67, 2.67, 2.74, 2.83, 2.96, 3.05, 3.05, 3.05]}, "next_atom_beyond_those_A": 3.89, "Voronoi_volume_A3": 15.4}, "nearest_atom_to_that_site_now_A": 1.79, "Pb_to_that_A": 4.42, "host_atoms_well_off_their_sites": 3, "over_the_lowest_form_eV": {"r²SCAN": 0.94}}, {"form": "G", "Pb": {"height_A": 1.33, "neighbours_A": {"Mo": [2.62, 2.63, 2.82, 2.86, 2.91, 3.01, 3.04, 3.04, 3.05, 3.07, 3.09]}, "next_atom_beyond_those_A": 4.0, "Voronoi_volume_A3": 18.2, "from_the_nearest_Mo_site_A": 0.2, "Bader_charge_e": -0.56}, "emptiest_Mo_site_before_it_was_emptied": {"height_A": 1.22, "neighbours_A": {"Mo": [2.44, 2.57, 2.66, 2.67, 2.67, 2.74, 2.83, 2.96, 3.05, 3.05, 3.05]}, "next_atom_beyond_those_A": 3.89, "Voronoi_volume_A3": 15.4}, "nearest_atom_to_that_site_now_A": 1.65, "Pb_to_that_A": 4.39, "host_atoms_well_off_their_sites": 2, "over_the_lowest_form_eV": {"r²SCAN": 1.05}}], "lowest_form_over_the_lowest_state_of_Pb_here_eV": {"r²SCAN": 0.88, "PBEsol": 0.71, "RPBE": 0.72}, "main_hops": [{"hop": 1, "between_forms": ["D", "B"], "atoms_that_move_A": [["Pb", 1.82], ["Mo", 1.64], ["Mo", 0.87]], "Pb_at_the_top": {"height_A": 1.38, "neighbours_A": {"Mo": [2.67, 2.7, 2.77, 2.81, 2.84, 2.84, 2.88]}, "next_atom_beyond_those_A": 3.17, "Voronoi_volume_A3": 18.8, "Bader_charge_e": -0.48}, "top_over_its_two_ends_eV": {"r²SCAN": [0.12, 0.76]}, "top_over_the_lowest_form_eV": {"r²SCAN": 1.02}}, {"hop": 2, "between_forms": ["E", "C"], "atoms_that_move_A": [["Pb", 1.95], ["Mo", 1.69], ["Mo", 0.92], ["Mo", 0.9]], "Pb_at_the_top": {"height_A": 1.41, "neighbours_A": {"Mo": [2.67, 2.67, 2.77, 2.78, 2.81, 2.87, 2.91, 3.16, 3.21]}, "next_atom_beyond_those_A": 3.48, "Voronoi_volume_A3": 18.7, "Bader_charge_e": -0.48}, "top_over_its_two_ends_eV": {"r²SCAN": [0.26, 0.92]}, "top_over_the_lowest_form_eV": {"r²SCAN": 1.19}}, {"hop": 3, "between_forms": ["E", "G"], "atoms_that_move_A": [["Mo", 2.03], ["Mo", 1.94], ["Mo", 1.39], ["Mo", 1.01], ["Mo", 0.85]], "Mo_at_the_top": {"height_A": 1.39, "neighbours_A": {"Mo": [2.55, 2.61, 2.64, 2.65, 2.68, 2.73, 2.83, 3.09, 3.15, 3.2]}, "next_atom_beyond_those_A": 3.41, "Voronoi_volume_A3": 16.5, "Bader_charge_e": 0.02}, "top_over_its_two_ends_eV": {"r²SCAN": [0.48, 0.35]}, "top_over_the_lowest_form_eV": {"r²SCAN": 1.41}}, {"hop": 4, "between_forms": ["F", "G"], "atoms_that_move_A": [["Mo", 2.03], ["Mo", 2.01], ["Mo", 1.37], ["Mo", 0.9], ["Mo", 0.87]], "Mo_at_the_top": {"height_A": 1.36, "neighbours_A": {"Mo": [2.6, 2.62, 2.63, 2.64, 2.67, 2.75, 2.8, 3.06, 3.16, 3.2]}, "next_atom_beyond_those_A": 3.36, "Voronoi_volume_A3": 16.5, "Bader_charge_e": 0.02}, "top_over_its_two_ends_eV": {"r²SCAN": [0.49, 0.37]}, "top_over_the_lowest_form_eV": {"r²SCAN": 1.42}}], "lowest_route_along_[1-10]": {"hops_in_a_repeat": 14, "repeat_A": {"[1-10]": 4.46, "[11-2]": 0.0}, "highest_hop": 3, "migration_barrier_eV": {"r²SCAN": 1.41, "PBEsol": 1.38, "RPBE": 1.37}}, "lowest_route_along_[11-2]": {"hops_in_a_repeat": 9, "repeat_A": {"[1-10]": 2.23, "[11-2]": 3.86}, "highest_hop": 4, "migration_barrier_eV": {"r²SCAN": 1.42, "PBEsol": 1.4, "RPBE": 1.38}}}, {"defect": "Pb as an interstitial, or on a site beside an interstitial Mo atom", "searched": {"PET-MAD": {"starts": 208, "forms": 74, "paths": 1113}, "r²SCAN": {"forms": 13, "paths": 6, "further_tops_looked_at": 13}}, "forms": [{"form": "A", "Pb": {"height_A": 2.7, "neighbours_A": {"Mo": [2.75, 2.77, 2.78, 2.96, 2.97, 2.98, 2.99, 3.08, 3.08, 3.13, 3.13, 3.27, 3.27]}, "next_atom_beyond_those_A": 3.66, "Voronoi_volume_A3": 18.8, "from_the_nearest_Mo_site_A": 0.29, "Bader_charge_e": -0.31}, "Mo_atom_farthest_off_a_site": {"height_A": 0.34, "neighbours_A": {"Mo": [2.33, 2.51, 2.64, 2.67, 2.71, 2.78, 2.8, 2.89, 2.99, 3.01, 3.05]}, "next_atom_beyond_those_A": 3.38, "Voronoi_volume_A3": 14.7, "from_the_nearest_Mo_site_A": 1.59}, "Pb_to_that_A": 3.69, "host_atoms_well_off_their_sites": 4, "over_the_lowest_form_eV": {"r²SCAN": 0.0}}, {"form": "B", "Pb": {"height_A": 2.7, "neighbours_A": {"Mo": [2.75, 2.76, 2.79, 2.97, 2.97, 2.99, 3.01, 3.03, 3.09, 3.14, 3.17, 3.23, 3.25]}, "next_atom_beyond_those_A": 3.61, "Voronoi_volume_A3": 18.9, "from_the_nearest_Mo_site_A": 0.21, "Bader_charge_e": -0.31}, "Mo_atom_farthest_off_a_site": {"height_A": 0.35, "neighbours_A": {"Mo": [2.33, 2.51, 2.65, 2.66, 2.71, 2.75, 2.83, 2.87, 3.0, 3.02, 3.04]}, "next_atom_beyond_those_A": 3.38, "Voronoi_volume_A3": 14.7, "from_the_nearest_Mo_site_A": 1.57}, "Pb_to_that_A": 3.74, "host_atoms_well_off_their_sites": 4, "over_the_lowest_form_eV": {"r²SCAN": 0.02}}, {"form": "C", "Pb": {"height_A": 2.68, "neighbours_A": {"Mo": [2.75, 2.75, 2.8, 2.97, 2.97, 2.99, 3.01, 3.03, 3.08, 3.15, 3.18, 3.22, 3.23]}, "next_atom_beyond_those_A": 3.61, "Voronoi_volume_A3": 18.9, "from_the_nearest_Mo_site_A": 0.39, "Bader_charge_e": -0.31}, "Mo_atom_farthest_off_a_site": {"height_A": 0.34, "neighbours_A": {"Mo": [2.34, 2.5, 2.65, 2.67, 2.71, 2.81, 2.81, 2.85, 2.99, 3.02, 3.04]}, "next_atom_beyond_those_A": 3.5, "Voronoi_volume_A3": 14.8, "from_the_nearest_Mo_site_A": 1.57}, "Pb_to_that_A": 3.61, "host_atoms_well_off_their_sites": 4, "over_the_lowest_form_eV": {"r²SCAN": 0.03}}, {"form": "D", "Pb": {"height_A": 0.0, "neighbours_A": {"Mo": [2.75, 2.77, 2.78, 2.96, 2.97, 2.98, 2.99, 3.07, 3.09, 3.12, 3.13, 3.27, 3.27]}, "next_atom_beyond_those_A": 3.66, "Voronoi_volume_A3": 18.9, "from_the_nearest_Mo_site_A": 0.23, "Bader_charge_e": -0.31}, "Mo_atom_farthest_off_a_site": {"height_A": 0.01, "neighbours_A": {"Mo": [2.34, 2.34, 2.63, 2.63, 2.83, 2.84, 2.93, 2.93, 2.95, 2.96], "Pb": [2.75]}, "next_atom_beyond_those_A": 3.9, "Voronoi_volume_A3": 14.3, "from_the_nearest_Mo_site_A": 1.92}, "Pb_to_that_A": 2.75, "host_atoms_well_off_their_sites": 1, "over_the_lowest_form_eV": {"r²SCAN": 0.15}}, {"form": "E", "Pb": {"height_A": 2.68, "neighbours_A": {"Mo": [2.52, 2.52, 2.79, 2.8, 2.8, 2.85, 2.86, 2.88, 2.89, 2.94, 2.95]}, "next_atom_beyond_those_A": 3.88, "Voronoi_volume_A3": 15.7, "from_the_nearest_Mo_site_A": 0.78, "Bader_charge_e": -0.54}, "Mo_atom_farthest_off_a_site": {"height_A": 0.17, "neighbours_A": {"Mo": [2.41, 2.62, 2.64, 2.66, 2.86, 2.9, 2.93, 2.94, 2.95, 2.96], "Pb": [2.52]}, "next_atom_beyond_those_A": 3.64, "Voronoi_volume_A3": 14.9, "from_the_nearest_Mo_site_A": 1.76}, "Pb_to_that_A": 2.52, "host_atoms_well_off_their_sites": 4, "over_the_lowest_form_eV": {"r²SCAN": 1.55}}], "lowest_form_over_the_lowest_state_of_Pb_here_eV": {"r²SCAN": 1.16, "PBEsol": 1.14, "RPBE": 1.1}, "main_hops": [{"hop": 1, "between_forms": ["C", "E"], "atoms_that_move_A": [["Pb", 2.46], ["Mo", 2.41]], "Pb_at_the_top": {"height_A": 2.63, "neighbours_A": {"Mo": [2.61, 2.62, 2.66, 2.67, 2.67, 2.74, 2.82, 3.16, 3.19, 3.22, 3.37]}, "next_atom_beyond_those_A": 3.8, "Voronoi_volume_A3": 17.3, "Bader_charge_e": -0.46}, "top_over_its_two_ends_eV": {"r²SCAN": [2.17, 0.64]}, "top_over_the_lowest_form_eV": {"r²SCAN": 2.19}}, {"hop": 2, "between_forms": ["B", "E"], "atoms_that_move_A": [["Pb", 2.45], ["Mo", 2.4]], "Pb_at_the_top": {"height_A": 2.74, "neighbours_A": {"Mo": [2.61, 2.62, 2.67, 2.67, 2.67, 2.74, 2.81, 3.15, 3.21, 3.23, 3.36]}, "next_atom_beyond_those_A": 3.81, "Voronoi_volume_A3": 17.3, "Bader_charge_e": -0.45}, "top_over_its_two_ends_eV": {"r²SCAN": [2.17, 0.64]}, "top_over_the_lowest_form_eV": {"r²SCAN": 2.19}}], "lowest_route_along_[1-10]": {"highest_hop": 2, "migration_barrier_eV": {"r²SCAN": 2.19, "PBEsol": 2.22, "RPBE": 2.07}}, "lowest_route_along_[11-2]": {"highest_hop": 2, "migration_barrier_eV": {"r²SCAN": 2.19, "PBEsol": 2.22, "RPBE": 2.07}}}], "result": {"in the perfect crystal": {"carried_in_r²SCAN_by": "Pb in place of Mo, with one Mo vacancy", "activation_energy_eV": {"r²SCAN": 3.96, "PBEsol": 3.8, "RPBE": 3.53}}, "along [1-10]": {"carried_in_r²SCAN_by": "Pb in place of Mo, with one Mo vacancy", "activation_energy_eV": {"r²SCAN": 2.29, "PBEsol": 2.09, "RPBE": 2.08}}, "along [11-2]": {"carried_in_r²SCAN_by": "Pb in place of Mo, with one Mo vacancy", "activation_energy_eV": {"r²SCAN": 2.31, "PBEsol": 2.11, "RPBE": 2.1}}, "segregation_energy_eV_negative_if_bound": {"r²SCAN": -1.62, "PBEsol": -1.46, "RPBE": -1.51}, "easiest_top_over_the_lowest_state_in_the_perfect_crystal_eV": {"r²SCAN": 0.67, "PBEsol": 0.64, "RPBE": 0.58}, "easiest_direction_less_the_perfect_crystal_eV": {"r²SCAN": -1.66, "PBEsol": -1.71, "RPBE": -1.45}, "agreement": "The methods agree on the sign. In r²SCAN, PBEsol and RPBE the activation energy is lower along the boundary. They span 0.26 eV, or 15% of the largest.", "with_the_segregation_energy_counted": {"about": "That difference plus the segregation energy is the change in the activation energy of the flux of Pb, while it's dilute and in equilibrium with the perfect crystal. A strongly bound one soon fills its sites, and then gains less.", "easiest_direction_less_the_perfect_crystal_eV": {"r²SCAN": -3.29, "PBEsol": -3.17, "RPBE": -2.95}, "agreement": "The methods agree on the sign. In r²SCAN, PBEsol and RPBE that flux has a lower activation energy along the boundary. They span 0.34 eV, or 10% of the largest."}, "log10_rates": {"about": "The common logarithm of (kT/h) exp(−E/kT), per second, with that activation energy as E. The prefactor is assumed, and entropies and correlation are left out, so it may be off by a few powers of ten.", "at_100_C": {"easiest direction": {"r²SCAN": -18.0, "PBEsol": -15.3, "RPBE": -15.2, "spread": 2.8}, "perfect crystal": {"r²SCAN": -40.6, "PBEsol": -38.4, "RPBE": -34.8, "spread": 5.8}}, "at_400_C": {"easiest direction": {"r²SCAN": -4.0, "PBEsol": -2.5, "RPBE": -2.4, "spread": 1.6}, "perfect crystal": {"r²SCAN": -16.5, "PBEsol": -15.3, "RPBE": -13.3, "spread": 3.2}}}}, "structures": {"of": "Pb in place of Mo, with one Mo vacancy, at the boundary, relaxed in r²SCAN", "cell_A": [[8.9117, 0.0, 0.0], [4.4559, 7.7178, 0.0], [0.0, 0.0, 27.8113]], "boundary_at_z_A": 13.91, "symbols": "Mo Mo Mo Mo Mo Mo Mo Mo Mo Mo Mo Mo Mo Mo Mo Mo Mo Mo Mo Mo Mo Mo Mo Mo Mo Mo Mo Mo Mo Mo Mo Mo Mo Mo Mo Mo Mo Mo Mo Mo Mo Mo Mo Mo Mo Mo Mo Mo Mo Mo Mo Mo Mo Mo Mo Mo Mo Mo Mo Mo Mo Mo Mo Mo Mo Mo Mo Mo Mo Mo Mo Mo Mo Mo Mo Mo Mo Mo Mo Mo Mo Mo Mo Mo Mo Mo Mo Mo Mo Mo Mo Mo Mo Mo Mo Mo Mo Mo Mo Mo Mo Mo Mo Mo Mo Mo Mo Mo Mo Mo Mo Mo Mo Mo Mo Mo Mo Mo Pb", "lowest_form_A": [[3.34, 1.93, 0.01], [1.06, 0.78, 1.22], [5.52, 3.34, 1.92], [5.62, 3.09, 25.91], [1.17, 0.51, 26.6], [5.57, 5.79, 0.01], [3.29, 4.64, 1.22], [7.74, 7.2, 1.92], [7.85, 6.95, 25.91], [3.4, 4.37, 26.6], [7.8, 1.93, 0.01], [5.51, 0.78, 1.22], [9.97, 3.34, 1.92], [10.08, 3.09, 25.91], [5.63, 0.51, 26.6], [10.03, 5.79, 0.01], [7.74, 4.64, 1.22], [12.2, 7.2, 1.92], [12.31, 6.95, 25.91], [7.85, 4.37, 26.6], [3.28, 2.06, 2.86], [1.06, 0.77, 3.8], [5.51, 3.34, 4.69], [3.28, 2.05, 5.6], [1.05, 0.76, 6.53], [5.5, 3.34, 7.44], [3.28, 2.05, 8.35], [1.04, 0.76, 9.25], [5.5, 3.33, 10.18], [3.26, 2.03, 11.09], [1.03, 0.75, 12.01], [5.48, 3.33, 12.92], [3.27, 1.97, 13.8], [3.32, 1.82, 16.73], [5.65, 3.12, 17.47], [1.18, 0.54, 18.62], [3.44, 1.82, 19.46], [5.64, 3.1, 20.32], [1.18, 0.53, 21.29], [3.42, 1.81, 22.21], [5.63, 3.09, 23.12], [1.17, 0.52, 24.03], [3.4, 1.8, 24.96], [5.51, 5.92, 2.86], [3.29, 4.62, 3.8], [7.74, 7.2, 4.69], [5.51, 5.91, 5.6], [3.28, 4.62, 6.52], [7.73, 7.19, 7.44], [5.5, 5.9, 8.35], [3.28, 4.62, 9.28], [7.73, 7.19, 10.17], [5.5, 5.91, 11.09], [3.27, 4.61, 12.0], [7.76, 7.16, 12.88], [5.55, 5.91, 13.81], [7.8, 7.13, 15.43], [1.02, 3.31, 15.4], [5.65, 5.84, 16.75], [7.86, 6.96, 17.85], [3.43, 4.38, 18.55], [5.65, 5.65, 19.47], [7.87, 6.96, 20.42], [3.42, 4.38, 21.28], [5.64, 5.65, 22.21], [7.86, 6.95, 23.13], [3.4, 4.38, 24.03], [5.63, 5.65, 24.96], [7.74, 2.06, 2.86], [5.51, 0.77, 3.8], [9.96, 3.34, 4.69], [7.74, 2.05, 5.61], [5.51, 0.76, 6.52], [9.96, 3.34, 7.44], [7.73, 2.05, 8.35], [5.5, 0.76, 9.26], [9.95, 3.32, 10.16], [7.72, 2.04, 11.11], [5.51, 0.76, 12.0], [9.94, 3.33, 12.87], [7.68, 2.06, 13.86], [9.97, 0.73, 14.73], [5.53, 0.85, 14.84], [7.84, 1.89, 16.67], [10.1, 3.09, 17.83], [5.64, 0.56, 18.49], [7.83, 1.84, 19.43], [10.09, 3.1, 20.41], [5.64, 0.53, 21.29], [7.85, 1.81, 22.21], [10.09, 3.09, 23.13], [5.63, 0.52, 24.03], [7.86, 1.8, 24.96], [9.97, 5.92, 2.86], [7.74, 4.62, 3.8], [12.19, 7.2, 4.69], [9.96, 5.91, 5.6], [7.74, 4.62, 6.52], [12.18, 7.19, 7.44], [9.96, 5.9, 8.35], [7.72, 4.61, 9.26], [12.18, 7.19, 10.16], [9.95, 5.9, 11.08], [7.72, 4.6, 12.0], [12.16, 7.18, 12.87], [9.96, 5.89, 13.8], [12.17, 7.18, 15.4], [7.64, 4.52, 14.86], [10.05, 5.77, 16.6], [12.35, 6.97, 17.84], [7.86, 4.38, 18.51], [10.1, 5.67, 19.47], [12.31, 6.96, 20.41], [7.86, 4.37, 21.29], [10.09, 5.66, 22.21], [12.32, 6.94, 23.13], [7.86, 4.38, 24.03], [10.09, 5.66, 24.96], [3.71, 4.32, 15.31]], "top_of_the_easiest_route_A": [[3.34, 1.93, 0.01], [1.06, 0.78, 1.22], [5.52, 3.34, 1.92], [5.62, 3.09, 25.91], [1.17, 0.51, 26.6], [5.57, 5.79, 0.01], [3.29, 4.64, 1.22], [7.74, 7.2, 1.92], [7.85, 6.95, 25.91], [3.4, 4.37, 26.6], [7.8, 1.93, 0.01], [5.51, 0.78, 1.22], [9.97, 3.34, 1.92], [10.08, 3.09, 25.91], [5.63, 0.51, 26.6], [10.03, 5.79, 0.01], [7.74, 4.64, 1.22], [12.2, 7.2, 1.92], [12.31, 6.95, 25.91], [7.85, 4.37, 26.6], [3.29, 2.06, 2.87], [1.07, 0.76, 3.8], [5.52, 3.34, 4.7], [3.29, 2.04, 5.61], [1.07, 0.75, 6.54], [5.53, 3.32, 7.43], [3.3, 2.03, 8.37], [1.08, 0.74, 9.29], [5.54, 3.31, 10.12], [3.29, 1.99, 11.1], [1.09, 0.7, 12.21], [5.54, 3.32, 12.67], [3.42, 2.04, 13.83], [3.45, 1.93, 16.73], [5.61, 3.14, 17.91], [1.15, 0.55, 18.4], [3.36, 1.81, 19.46], [5.61, 3.11, 20.45], [1.16, 0.53, 21.27], [3.39, 1.81, 22.2], [5.62, 3.09, 23.13], [1.16, 0.53, 24.02], [3.39, 1.8, 24.95], [5.52, 5.92, 2.87], [3.3, 4.62, 3.8], [7.75, 7.2, 4.7], [5.52, 5.91, 5.61], [3.3, 4.61, 6.53], [7.76, 7.18, 7.45], [5.53, 5.89, 8.37], [3.31, 4.6, 9.26], [7.76, 7.18, 10.2], [5.54, 5.91, 11.11], [3.32, 4.6, 11.99], [7.83, 7.11, 12.93], [5.56, 5.82, 13.89], [4.27, 7.77, 15.3], [3.15, 4.78, 15.18], [5.6, 5.72, 16.73], [7.88, 6.95, 17.63], [3.37, 4.42, 18.57], [5.61, 5.73, 19.45], [7.83, 6.98, 20.36], [3.39, 4.39, 21.29], [5.62, 5.68, 22.2], [7.84, 6.95, 23.11], [3.39, 4.39, 24.02], [5.62, 5.66, 24.95], [7.74, 2.06, 2.87], [5.52, 0.76, 3.8], [9.98, 3.33, 4.7], [7.76, 2.04, 5.61], [5.53, 0.75, 6.53], [9.99, 3.32, 7.45], [7.76, 2.03, 8.37], [5.54, 0.74, 9.27], [9.99, 3.29, 10.19], [7.79, 2.0, 11.1], [5.54, 0.7, 12.04], [10.0, 3.34, 12.83], [7.7, 2.04, 13.81], [10.03, 2.85, 15.24], [2.43, 0.05, 15.3], [7.73, 1.93, 16.71], [10.06, 3.18, 17.7], [5.61, 0.53, 18.54], [7.86, 1.81, 19.45], [10.07, 3.1, 20.37], [5.61, 0.53, 21.29], [7.85, 1.81, 22.2], [10.07, 3.09, 23.11], [5.62, 0.52, 24.02], [7.85, 1.8, 24.95], [9.97, 5.92, 2.87], [7.75, 4.62, 3.8], [12.21, 7.2, 4.7], [9.98, 5.9, 5.61], [7.76, 4.61, 6.53], [12.22, 7.18, 7.45], [9.99, 5.89, 8.38], [7.76, 4.6, 9.26], [12.23, 7.18, 10.21], [10.0, 5.88, 11.08], [7.77, 4.6, 12.0], [12.18, 7.12, 12.93], [10.01, 5.79, 13.9], [10.04, 7.96, 15.34], [8.01, 4.77, 15.23], [10.05, 5.68, 16.66], [12.24, 6.94, 17.62], [7.84, 4.42, 18.57], [10.06, 5.69, 19.48], [12.3, 6.98, 20.36], [7.84, 4.39, 21.29], [10.07, 5.67, 22.2], [12.3, 6.95, 23.11], [7.85, 4.39, 24.02], [10.08, 5.66, 24.95], [5.57, 3.21, 15.29]]}, "notes_on_the_results": {"doubts": ["For Pb in place of Mo, with one Mo vacancy, at the boundary: its highest hop along [1-10] moves 5 atoms at once, by 7.2 Å in all, in a cell only 8.9 Å wide, so its barrier may depend on that width.", "For Pb in place of Mo, with one Mo vacancy, at the boundary: its highest hop along [11-2] moves 5 atoms at once, by 7.2 Å in all, in a cell only 8.9 Å wide, so its barrier may depend on that width."]}, "run_times": ["search for forms and paths on the learned potential PET-MAD, 22 runs (119 to 129 atoms): 1 to 4,448 s each on 8 vCPUs (AMD EPYC 9755).", "search for forms and paths on the learned potential PET-MAD, 2 runs (119 to 121 atoms): 1,986 to 8,222 s each on 16 vCPUs (AMD EPYC 9755).", "force constants on the learned potential PET-MAD, from which DFT's optimiser starts, 15 runs (119 to 121 atoms): 41 to 260 s each on 8 vCPUs (AMD EPYC 9755).", "r²SCAN relaxations of forms, paths and saddles in the DFT code, 19 runs (119 to 121 atoms): 12 to 148 s each on one H100.", "r²SCAN single point, with a search for lower electronic states, in the DFT code, 25 runs (119 to 128 atoms): 32 to 59 s each on one H100.", "PBEsol stresses of the perfect crystal, for its lattice, in the DFT code (1 atoms): 5 s on 16 vCPUs (AMD EPYC).", "PBEsol single point, with a search for lower electronic states, in the DFT code, 12 runs (119 to 128 atoms): 19 to 30 s each on one H100.", "RPBE stresses of the perfect crystal, for its lattice, in the DFT code (1 atoms): 4 s on 16 vCPUs (AMD EPYC).", "RPBE single point, with a search for lower electronic states, in the DFT code, 12 runs (119 to 128 atoms): 16 to 27 s each on one H100.", "r²SCAN single point, with a search for lower electronic states, in the DFT code, 2 runs (120 to 128 atoms): 265 to 537 s each on 16 vCPUs (AMD EPYC).", "PBEsol single point, with a search for lower electronic states, in the DFT code, 2 runs (120 to 128 atoms): 143 to 201 s each on 16 vCPUs (AMD EPYC).", "RPBE single point, with a search for lower electronic states, in the DFT code, 2 runs (120 to 128 atoms): 108 to 193 s each on 16 vCPUs (AMD EPYC).", "r²SCAN relaxations of forms, paths and saddles in the DFT code, 5 runs (127 to 128 atoms): 329 to 1,185 s each on 8 vCPUs (AMD EPYC 9755)."]}